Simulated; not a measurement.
{"formula": "In2O3", "space_group": "Ia-3", "property": "point defect", "of": {"defect": "interstitial P"}, "method": {"name": "HSE06 supercell at one k-point, with the atoms relaxed from where r²SCAN left them after a search in PBEsol, and corrected for its size, with r²SCAN's changes of energy in a larger supercell of 160 atoms", "program": "VASP 6.6.1, with our DFT code for the band gap and the permittivities, and pydefect 0.10.1 for the correction", "known_error": "This sort of defect wasn't checked systematically, but donors' levels deeper than 0.1 eV were 0.3 eV from measured ones on average, and anion vacancies' 0.5 eV; those tests had no larger supercell and no relaxation in the hybrid. This method failed a later check on impurities of many sorts, though it would have passed without the cases in Ge. It missed 11 of 52 measured levels, and we allowed at most a fifth. With each missed one put at a band edge, it was off by 17% of the gap on average, and a guess of mid-gap by 24%. That leaves out 54 more, which it hadn't settled or hadn't been run for. Of the 33 in hosts other than Ge it missed 2, and was off by 9%, against that guess's 24%."}, "notes": ["Each charge's spin was chosen at a k-point that splits degenerate levels, and in PBEsol unless another came close there, so a higher one may be the true one. Only its likeliest places were calculated, so a lower one may have been missed. Only the nearest neighbours are listed, so longer bonds may be left out.", "The remaining notes are on the crystal's structure and ground state.", "The gap of an oxide of Zn, Cd, In or tetravalent Sn in r²SCAN is often half the real one."], "caution": "Some of these results are doubtful; see the notes after them.", "values": {"host_band_gap_eV": 2.6, "stable_charges": [5, 4, 3, 2, 1, 0], "transition_levels": [{"charges": "+5/+4", "above_valence_band_eV": 1.86, "below_conduction_band_eV": 0.73}, {"charges": "+4/+3", "above_valence_band_eV": 2.22, "below_conduction_band_eV": 0.37}, {"charges": "+3/+2", "above_valence_band_eV": 2.37, "below_conduction_band_eV": 0.23, "kind": "shallow donor"}, {"charges": "+2/+1", "above_valence_band_eV": 2.5, "below_conduction_band_eV": 0.1, "kind": "shallow donor"}, {"charges": "+1/0", "above_valence_band_eV": 2.57, "below_conduction_band_eV": 0.03, "kind": "shallow donor"}]}, "structure": {"cell": {"a": 10.158}, "sites": [["In", "8a", 0, 0, 0], ["In", "24d", 0.2839, 0, 0.25], ["O", "48e", 0.0954, 0.1402, 0.6321]], "relaxed_in": "r²SCAN", "starting_structure": "a measured one from the Crystallography Open Database"}, "ground_state": {"method": "r²SCAN", "program": "our DFT code", "energy_above_hull_meV_per_atom": 0, "magnetic_order": "none"}, "notes_on_the_results": {"notes": ["Charges from +5 to −3 were calculated, in a supercell of 80 atoms whose images lie 10.2 Å apart. There, at one mean-value k-point, away from Γ, VASP relaxed 35 defect structures with PBEsol, and then, with r²SCAN, the best at each charge that the defect held. A relaxation stops, often at its first step in the second functional, once it is predicted to gain under 4 meV more in the first or 8 meV in the second, and that gain is counted. One that runs out of steps may have up to 50 meV left. The size correction (after Kumagai and Oba) uses a static permittivity of 10.5.", "VASP then relaxed the perfect cell and six of the defect's structures in HSE06, on the same lattice. The perfect cell's atoms hardly moved. The valence-band top is the perfect cell's highest level, moved by r²SCAN's step from its k-point to the true top, and the gap of 2.6 eV is HSE06's by our DFT code.", "With r²SCAN, VASP also relaxed the states that are stable or nearly so in a larger supercell, of 160 atoms whose images lie 14.4 Å apart, and corrected them likewise. That changed their energies by −0.15 eV at +5, −0.07 eV at +4 and +0.07 eV at +3. HSE06 wasn't run in that cell, and its energies at those charges are given the same changes. A still larger cell might move a level by up to as much again, either way.", "As the Fermi level rises through the gap, the defect's charge goes from +5 to +4, then +3, then +2, then +1, then 0. (+5/+4) lies 1.86 eV above the valence-band top and 0.73 eV below the conduction-band bottom. (+4/+3) lies 2.22 eV above the valence-band top and 0.37 eV below the conduction-band bottom. (+3/+2) is shallow: no deeper state of its electron was found, and a hydrogen-like model with a calculated band mass of 0.21 free-electron masses binds it by roughly 0.23 eV. (+2/+1) is shallow: no deeper state of its electron was found, and a hydrogen-like model with a calculated band mass of 0.21 free-electron masses binds it by roughly 0.1 eV. (+1/0) is shallow: no deeper state of its electron was found, and a hydrogen-like model with a calculated band mass of 0.21 free-electron masses binds it by roughly 0.026 eV. No negative state was found to be stable in the gap.", "Counting from the valence-band top, the study from r²SCAN's energies, in the same gap, has (+5/+3) at 1.99 eV; (+3/+2) shallow, about 0.23 eV from the conduction-band bottom by a hydrogen-like model; (+2/+1) shallow, about 0.1 eV from the conduction-band bottom by a hydrogen-like model; (+1/0) shallow, about 0.026 eV from the conduction-band bottom by a hydrogen-like model.", "At a charge of +3, it has 3 O at 1.60 Å, and one In atom has moved 1.0 Å away from it. At a charge of +4, with one unpaired electron, it has 4 O at 1.54 Å, and one In atom has moved 1.4 Å away from it. At a charge of +5, it has 4 O at 1.54 Å, and one In atom has moved 1.2 Å away from it.", "The defect's own relaxation in HSE06 gained 0.10 eV at +5, 0.07 eV at +4, 0.03 eV at +3, 0.02 eV at +2 and 0.04 eV at +1. At a charge of +4 a carrier has a wide orbital, which in so small a cell gains up to 0.12 eV too much by exchange with itself, so it may be bound that much less.", "The following capture's numbers are only for information, and aren't settled, since a carrier has a wide orbital, which so small a cell confines. At a charge of +4 the defect can capture a hole from the valence-band top, which frees 1.86 eV. The atoms then move, by 2.1 amu^½ Å in mass-weighted distance, and give 0.13 eV to phonons, so the emission peaks at 1.73 eV. Of that relaxation, 0.09 eV is the correction for the cell's size, mostly for the ions' polarisation beyond it. The motion and its forces are only those within the cell. They relax too little within the cell for the phonons' energy to be told from noise, but by a classical estimate the band is 0.20 eV wide at half its height at 300 K. As it came, that energy is 41 meV, for a Huang–Rhys factor of 3.3, which is only for information. The two states' parabolas cross 5.5 eV up, which is the classical barrier to capture without light. Any error in HSE06's gap passes into these energies.", "At a charge of +5 the correction for the cell's size is 4.6 eV. It takes the charge as a point, and hasn't been tested here at so high a charge, so what rests on that state is less sure than usual.", "These further numbers aren't settled. Another state at a charge of +2 isn't counted, since some of the charge is in a band. If it is counted, then by HSE06's own states, at +5, +4, +3, +2 and +1, (+3/+2) lies 0.01 eV inside the conduction band. The energy of so spread an electron depends on the cell. At its one k-point, the perfect crystal's lowest empty level lies 0.94 eV above the conduction-band bottom, and the electron gains up to 0.12 eV by exchange with itself.", "A shallow level's depth isn't the hybrid's own, since the model takes its mass and permittivity from the study in r²SCAN. HSE06 often makes so wide a gap too narrow, by a few tenths of an eV or, in the widest, by over 2 eV, so levels may lie further from one edge or both than is given, and one just inside the true gap may be missed.", "The functionals r²SCAN and HSE06 agree that this defect can turn positive (a donor level), but not on its charges: in r²SCAN it is stable at a charge of +5, +3, +2, +1 and 0; in HSE06 at +5, +4, +3, +2, +1 and 0. A level counts here however deep it is, and needn't dope the crystal. Further charges may be stable in r²SCAN. The defect has no settled list of charges in DD-RSH-CAM. Of the levels that can be compared, (+3/+2) differs most: r²SCAN and HSE06 make it shallow by the same hydrogen-like model, and differ by under 1% of the gap. Levels that aren't settled in DD-RSH-CAM are left out of this comparison, and the functionals may differ more on those. These results aren't independent: each hybrid starts from r²SCAN's structures and spins and tries no other charge, and r²SCAN takes HSE06's band edges.", "Across a series of dopants between the atoms in this crystal, r²SCAN and HSE06 agree on the trend of the levels that both give as values. Among 5 dopants, 11 pairs of those levels have the same charges and lie at least 5% of the gap apart in some functional, and both put 11 of these pairs in the same order. That leaves out any level that one of them doesn't settle, on which they may agree less. On whether a dopant can turn positive, negative, both or neither anywhere in the gap, they agree for 7 of the 7 whose stable charges both give. DD-RSH-CAM has too few of those levels to be compared."]}, "run_times": {"this_property": ["Our DFT code, r²SCAN single point (40 atoms, 3×3×3 k-mesh): 7 s on 4 vCPUs (AMD EPYC).", "Our DFT code, HSE06 single point with band energies (40 atoms, 3×3×3 k-mesh, bands at 4 k-points): 1.7 min on 32 vCPUs (AMD EPYC).", "Our DFT code, r²SCAN single point with band energies (40 atoms, 32 k-points, bands at 4 k-points): 18 s on 4 vCPUs (AMD EPYC).", "Our DFT code, r²SCAN DFPT Γ-point phonons, permittivity and Born charges with their ground state (40 atoms, 3×3×3 k-mesh, further k-points of its own for the field's response): 2.6 min on 16 vCPUs (AMD EPYC).", "pydefect, finite-size charge corrections, 52 runs: 2 to 4 s each on 4 vCPUs, summing to 2.1 min.", "Its runs, timed or not, include those on the perfect crystal, and the semilocal search for the defect's structures."]}}